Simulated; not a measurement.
{"formula": "BaSrLa4O8", "space_group": "Pmc2_1", "property": "spin–orbit splittings at the band edges", "method": {"name": "r²SCAN with spin–orbit coupling", "program": "dft", "known_error": "In our tests on 11 semiconductors with no atom heavier than tellurium, r²SCAN's split-off energies were typically 5% under the measured ones (in Carrier and Wei, arXiv:cond-mat/0403409), while its gaps are usually too narrow, and its spin splittings have had only one test against measurement (Sakano et al., arXiv:1205.3005)."}, "notes": ["The bands, and so the gap, were made self-consistent with spin–orbit coupling, with no atom moved.", "Coordinates of k are in the reciprocal axes of the conventional cell.", "The remaining notes are on the crystal's structure and ground state.", "The gap in r²SCAN is typically 20 to 30% too narrow, by our tests."], "structure": {"cell": {"a": 3.682, "b": 12.529, "c": 10.516}, "sites": [["Ba", "2a", 0, 0.1042, 0], ["Sr", "2b", 0.5, 0.3924, 0.4954], ["La", "2a", 0, 0.146, 0.3376], ["La", "2a", 0, 0.368, 0.8121], ["La", "2b", 0.5, 0.1331, 0.674], ["La", "2b", 0.5, 0.366, 0.1543], ["O", "2a", 0, 0.0294, 0.7373], ["O", "2a", 0, 0.2623, 0.6017], ["O", "2a", 0, 0.3404, 0.3142], ["O", "2a", 0, 0.4395, 0.0216], ["O", "2b", 0.5, 0.0677, 0.4621], ["O", "2b", 0.5, 0.177, 0.1829], ["O", "2b", 0.5, 0.2376, 0.8757], ["O", "2b", 0.5, 0.4556, 0.7273]], "relaxed_in": "r²SCAN", "starting_structure": "a calculated one from the Materials Project"}, "values": {"r²SCAN_gap_without_the_coupling_eV": 3.63, "r²SCAN_gap_with_the_coupling_eV": 3.59, "valence_top_at": "near k = (0.5, 0.33, 0)", "conduction_bottom_at": "Γ", "valence_spin_splitting_meV": 21, "valence_spin_splitting_coefficient_α_eV_Å": 0.21, "conduction_spin_splitting_meV": 0, "conduction_spin_splitting_coefficient_α_eV_Å": "under 0.05"}, "ground_state": {"method": "r²SCAN", "program": "dft", "energy_above_hull_meV_per_atom": 24, "magnetic_order": "none"}, "notes_on_the_results": {"notes": ["Without the coupling, the valence edge at the zone-boundary point k = (0.5, 0.5, 0) has three levels within 51 meV. With it, the second pair of levels there lies 25 meV lower than the first, and the third 83 meV lower. The closest fit to one threefold level has a split-off energy of 60 meV. That doesn't count as a value, since without the coupling another level lies only 106 meV beyond them, and may be among those pairs.", "Without the coupling, the conduction edge isn't a threefold level that lies clear of the other bands, so it gets no split-off energy.", "Spins at the valence edge: the band's two branches lie 21 meV apart. The edge lies 0.084 Å⁻¹ from the zone-boundary point k = (0.5, 0.5, 0), where time reversal makes them meet, and 11 meV higher than the band there. Near that point they part by 2αk, with a linear coefficient α of 0.21 eV Å along [0 1 0], 0.11 along [1 0 0], and next to nothing at right angles to both. The spins circle round the point at right angles to k, in Rashba's pattern. Their component along any one axis makes up at most 57% of their squared length, with each direction of k weighted by its splitting squared. Rashba's pattern makes up 100% of the spins' squared length, with the same weights.", "Spins at the conduction edge: the band's two branches lie within 1 meV of each other. Near Γ they have no splitting that is linear in k, or one with a coefficient under 0.05 eV Å. The fit gives about 0.008, which is too small to be resolved here."]}, "run_times": {"this_property": ["r²SCAN+SOC single point with band energies (28 atoms, 20 k-points, with a search for the band edges over many further k-points): 4.0 min on 16 vCPUs (AMD EPYC)."]}}